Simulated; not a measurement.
{"formula": "Sr2TeF2", "space_group": "I4/mmm", "property": "spin–orbit splittings at the band edges", "method": {"name": "r²SCAN with spin–orbit coupling", "program": "dft", "known_error": "In our tests on 11 semiconductors with no atom heavier than tellurium, r²SCAN's split-off energies were typically 5% under the measured ones (in Carrier and Wei, arXiv:cond-mat/0403409), while its gaps are usually too narrow, and its spin splittings have had only one test against measurement (Sakano et al., arXiv:1205.3005)."}, "notes": ["The bands, and so the gap, were made self-consistent with spin–orbit coupling, with no atom moved.", "The crystal has an inversion, which with time reversal keeps every level twofold, so no band's spins are split.", "Coordinates of k are in the reciprocal axes of the conventional cell.", "The remaining notes are on the crystal's structure and ground state.", "The gap in r²SCAN is typically 20 to 30% too narrow, by our tests."], "structure": {"cell": {"a": 4.161, "c": 13.18}, "sites": [["Sr", "4e", 0, 0, 0.3534], ["Te", "2a", 0, 0, 0], ["F", "4d", 0, 0.5, 0.25]], "relaxed_in": "r²SCAN", "starting_structure": "a calculated one, made by putting other elements into a structure from the Materials Project or the Crystallography Open Database and relaxing it with the learned potential PET-OMat"}, "values": {"r²SCAN_gap_without_the_coupling_eV": 2.83, "r²SCAN_gap_with_the_coupling_eV": 2.79, "valence_top_at": "near k = (0.5, 0, 0.17)", "conduction_bottom_at": "zone-boundary point k = (0, 0, 1)", "valence_spin_splitting_meV": 0, "valence_spin_splitting_coefficient_α_eV_Å": 0, "conduction_spin_splitting_meV": 0, "conduction_spin_splitting_coefficient_α_eV_Å": 0}, "ground_state": {"method": "r²SCAN", "program": "dft", "energy_above_hull_meV_per_atom": 16, "magnetic_order": "none"}, "notes_on_the_results": {"notes": ["Without the coupling, neither edge is a threefold level that lies clear of the other bands, so no split-off energy is given."]}, "run_times": {"this_property": ["r²SCAN+SOC single point with band energies (5 atoms, 72 k-points, with a search for the band edges over many further k-points): 6 s on 16 vCPUs (AMD EPYC)."]}}